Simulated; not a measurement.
{"series": "A free film of a compound in the phase monoclinic (P2₁/c) with (110) faces, 8 layers of cations thick, at its crystal's own lattice, with 3 × (HF taken up) on each face of the cell", "what_changes": "the compound", "about": "These values are gathered from the members' own records, and the series may have further members that aren't given here. A pair of members is compared in the methods that have both. The methods disagree on it if two put it in opposite orders, each by more than any stated margin, and it's otherwise too close to tell if one is within that margin. Signs are counted likewise. A percentage is null where the mean size is within the margin. Agreement between methods doesn't show that they're right.", "quantities": [{"quantity": "the mean surface energy of its two faces, against free HF at 0 K, in J/m²", "methods_and_checks": ["Single points, in VASP unless another code is named, on r²SCAN+rVV10 structures that the learned potential PET-MAD searched, at 0 K with static nuclei. One-shot HSE06 is HSE06's energy and levels on r²SCAN+rVV10's orbitals, without self-consistency. It hasn't been checked against measurements. A search with twice the effort, from another seed, found a lower form, by over 0.02 J/m², in 3 of 34 films with an ending or moved ions that keep their phase. The largest gain was 0.09 J/m², or 8% of their mean surface energy. The records give the forms so found, but a film with no such start may have missed as much."], "members": [{"member": "HfO2", "r²SCAN+rVV10": -0.874, "r²SCAN": -0.973, "PBEsol": -0.901, "LDA": -1.112, "one-shot HSE06": -0.86}, {"member": "ZrO2", "r²SCAN+rVV10": -0.88, "r²SCAN": -0.968, "PBEsol": -0.895, "LDA": -1.098, "one-shot HSE06": -0.863}, {"member": "Hf0.5Zr0.5O2", "r²SCAN+rVV10": -0.879, "r²SCAN": -0.973, "PBEsol": -0.899, "LDA": -1.106, "one-shot HSE06": -0.863}], "agreement": {"margin": 0.02, "all methods": {"on_each_member's_sign": {"agree": 3, "disagree": 0}, "on_each_pair's_order": {"agree": 0, "disagree": 0, "too_close_to_tell": 3}}, "r²SCAN against r²SCAN+rVV10": {"on_each_member's_sign": {"agree": 3, "disagree": 0}, "on_each_pair's_order": {"agree": 0, "disagree": 0, "too_close_to_tell": 3}, "mean_difference": -0.0937, "mean_absolute_difference_as_percent_of_the_mean_size": 10.7, "mean_absolute_difference_in_changes_between_members_as_percent_of_their_mean_size": null}, "PBEsol against r²SCAN+rVV10": {"on_each_member's_sign": {"agree": 3, "disagree": 0}, "on_each_pair's_order": {"agree": 0, "disagree": 0, "too_close_to_tell": 3}, "mean_difference": -0.0207, "mean_absolute_difference_as_percent_of_the_mean_size": 2.4, "mean_absolute_difference_in_changes_between_members_as_percent_of_their_mean_size": null}, "LDA against r²SCAN+rVV10": {"on_each_member's_sign": {"agree": 3, "disagree": 0}, "on_each_pair's_order": {"agree": 0, "disagree": 0, "too_close_to_tell": 3}, "mean_difference": -0.228, "mean_absolute_difference_as_percent_of_the_mean_size": 25.9, "mean_absolute_difference_in_changes_between_members_as_percent_of_their_mean_size": null}, "one-shot HSE06 against r²SCAN+rVV10": {"on_each_member's_sign": {"agree": 3, "disagree": 0}, "on_each_pair's_order": {"agree": 0, "disagree": 0, "too_close_to_tell": 3}, "mean_difference": 0.0157, "mean_absolute_difference_as_percent_of_the_mean_size": 1.8, "mean_absolute_difference_in_changes_between_members_as_percent_of_their_mean_size": null}}}, {"quantity": "the film's energy over the compound's usual crystal, against free HF at 0 K, in meV per cation", "methods_and_checks": ["Single points, in VASP unless another code is named, on r²SCAN+rVV10 structures that the learned potential PET-MAD searched, at 0 K with static nuclei. One-shot HSE06 is HSE06's energy and levels on r²SCAN+rVV10's orbitals, without self-consistency. It hasn't been checked against measurements. A search with twice the effort, from another seed, found a lower form, by over 0.02 J/m², in 3 of 34 films with an ending or moved ions that keep their phase. The largest gain was 0.09 J/m², or 8% of their mean surface energy. The records give the forms so found, but a film with no such start may have missed as much."], "members": [{"member": "HfO2", "r²SCAN+rVV10": -258.4, "r²SCAN": -287.6, "PBEsol": -266.1, "LDA": -328.7, "one-shot HSE06": -254.1}, {"member": "ZrO2", "r²SCAN+rVV10": -264.6, "r²SCAN": -291.1, "PBEsol": -269.2, "LDA": -330.2, "one-shot HSE06": -259.5}, {"member": "Hf0.5Zr0.5O2", "r²SCAN+rVV10": -261.6, "r²SCAN": -289.5, "PBEsol": -267.9, "LDA": -329.5, "one-shot HSE06": -257.1}], "agreement": {"margin": 3.0, "all methods": {"on_each_member's_sign": {"agree": 3, "disagree": 0}, "on_each_pair's_order": {"agree": 0, "disagree": 0, "too_close_to_tell": 3}}, "r²SCAN against r²SCAN+rVV10": {"on_each_member's_sign": {"agree": 3, "disagree": 0}, "on_each_pair's_order": {"agree": 1, "disagree": 0, "too_close_to_tell": 2}, "mean_difference": -27.9, "mean_absolute_difference_as_percent_of_the_mean_size": 10.7, "mean_absolute_difference_in_changes_between_members_as_percent_of_their_mean_size": 43.5}, "PBEsol against r²SCAN+rVV10": {"on_each_member's_sign": {"agree": 3, "disagree": 0}, "on_each_pair's_order": {"agree": 1, "disagree": 0, "too_close_to_tell": 2}, "mean_difference": -6.2, "mean_absolute_difference_as_percent_of_the_mean_size": 2.4, "mean_absolute_difference_in_changes_between_members_as_percent_of_their_mean_size": 50.0}, "LDA against r²SCAN+rVV10": {"on_each_member's_sign": {"agree": 3, "disagree": 0}, "on_each_pair's_order": {"agree": 0, "disagree": 0, "too_close_to_tell": 3}, "mean_difference": -67.9, "mean_absolute_difference_as_percent_of_the_mean_size": 26.0, "mean_absolute_difference_in_changes_between_members_as_percent_of_their_mean_size": 75.8}, "one-shot HSE06 against r²SCAN+rVV10": {"on_each_member's_sign": {"agree": 3, "disagree": 0}, "on_each_pair's_order": {"agree": 1, "disagree": 0, "too_close_to_tell": 2}, "mean_difference": 4.63, "mean_absolute_difference_as_percent_of_the_mean_size": 1.8, "mean_absolute_difference_in_changes_between_members_as_percent_of_their_mean_size": 12.9}}}, {"quantity": "the film's gap, in eV", "methods_and_checks": ["Single points, in VASP unless another code is named, on r²SCAN+rVV10 structures that the learned potential PET-MAD searched, at 0 K with static nuclei. One-shot HSE06 is HSE06's energy and levels on r²SCAN+rVV10's orbitals, without self-consistency. The crystals' ionisation energies in HSE06, one-shot or self-consistent, against 9 from photoemission on oxides and GaN: 7% off on average (our mark is 10%), and 3 are too large in size; the changes between them are 71% off (mark 50%), and 24 of 27 go the right way. This missed our marks. A search with twice the effort, from another seed, found a lower form, by over 0.02 J/m², in 3 of 34 films with an ending or moved ions that keep their phase. The largest gain was 0.09 J/m², or 8% of their mean surface energy. The records give the forms so found, but a film with no such start may have missed as much. With hydrogen on the faces, the levels depend on which of several nearly tied arrangements is lowest. In 33 of our first 94 watered films with several forms, those within 0.1 eV of each other differed by over 0.5 eV in the vacuum's step, and by up to 1.9 eV, or 30% of an ionisation energy. One-shot gaps are wider than self-consistent ones by 10% in TiO2, 32% in CeO2, and within 5% of them in our other compounds that had both."], "members": [{"member": "HfO2", "r²SCAN+rVV10": 4.75, "one-shot HSE06": 5.97}, {"member": "ZrO2", "r²SCAN+rVV10": 4.33, "one-shot HSE06": 5.51}, {"member": "Hf0.5Zr0.5O2", "r²SCAN+rVV10": 4.5, "one-shot HSE06": 5.69}], "agreement": {"margin": 0.05, "one-shot HSE06 against r²SCAN+rVV10": {"on_each_member's_sign": {"agree": 3, "disagree": 0}, "on_each_pair's_order": {"agree": 3, "disagree": 0}, "mean_difference": 1.2, "mean_absolute_difference_as_percent_of_the_mean_size": 26.4, "mean_absolute_difference_in_changes_between_members_as_percent_of_their_mean_size": 9.5}}}, {"quantity": "the crystal's ionisation energy through the film's faces, as their mean, in eV", "methods_and_checks": ["Single points, in VASP unless another code is named, on r²SCAN+rVV10 structures that the learned potential PET-MAD searched, at 0 K with static nuclei. One-shot HSE06 is HSE06's energy and levels on r²SCAN+rVV10's orbitals, without self-consistency. The crystals' ionisation energies in HSE06, one-shot or self-consistent, against 9 from photoemission on oxides and GaN: 7% off on average (our mark is 10%), and 3 are too large in size; the changes between them are 71% off (mark 50%), and 24 of 27 go the right way. This missed our marks. A search with twice the effort, from another seed, found a lower form, by over 0.02 J/m², in 3 of 34 films with an ending or moved ions that keep their phase. The largest gain was 0.09 J/m², or 8% of their mean surface energy. The records give the forms so found, but a film with no such start may have missed as much. With hydrogen on the faces, the levels depend on which of several nearly tied arrangements is lowest. In 33 of our first 94 watered films with several forms, those within 0.1 eV of each other differed by over 0.5 eV in the vacuum's step, and by up to 1.9 eV, or 30% of an ionisation energy. One-shot gaps are wider than self-consistent ones by 10% in TiO2, 32% in CeO2, and within 5% of them in our other compounds that had both."], "members": [{"member": "HfO2", "r²SCAN+rVV10": 8.02, "one-shot HSE06": 8.76}, {"member": "ZrO2", "r²SCAN+rVV10": 8.01, "one-shot HSE06": 8.74}, {"member": "Hf0.5Zr0.5O2", "r²SCAN+rVV10": 8.02, "one-shot HSE06": 8.75}], "agreement": {"margin": 0.05, "one-shot HSE06 against r²SCAN+rVV10": {"on_each_member's_sign": {"agree": 3, "disagree": 0}, "on_each_pair's_order": {"agree": 0, "disagree": 0, "too_close_to_tell": 3}, "mean_difference": 0.733, "mean_absolute_difference_as_percent_of_the_mean_size": 9.1, "mean_absolute_difference_in_changes_between_members_as_percent_of_their_mean_size": null}}}, {"quantity": "the energy of the change from the bare film, against free HF at 0 K, in eV for each (HF taken up)", "methods_and_checks": ["Single points, in VASP unless another code is named, on r²SCAN+rVV10 structures that the learned potential PET-MAD searched, at 0 K with static nuclei. One-shot HSE06 is HSE06's energy and levels on r²SCAN+rVV10's orbitals, without self-consistency. It hasn't been checked against measurements. A search with twice the effort, from another seed, found a lower form, by over 0.02 J/m², in 3 of 34 films with an ending or moved ions that keep their phase. The largest gain was 0.09 J/m², or 8% of their mean surface energy. The records give the forms so found, but a film with no such start may have missed as much."], "members": [{"member": "HfO2", "r²SCAN+rVV10": -2.186, "r²SCAN": -2.077, "PBEsol": -1.915, "LDA": -2.231, "one-shot HSE06": -1.872}, {"member": "ZrO2", "r²SCAN+rVV10": -2.078, "r²SCAN": -1.972, "PBEsol": -1.818, "LDA": -2.134, "one-shot HSE06": -1.793}, {"member": "Hf0.5Zr0.5O2", "r²SCAN+rVV10": -2.132, "r²SCAN": -2.025, "PBEsol": -1.867, "LDA": -2.182, "one-shot HSE06": -1.833}], "agreement": {"margin": 0.03, "all methods": {"on_each_member's_sign": {"agree": 3, "disagree": 0}, "on_each_pair's_order": {"agree": 3, "disagree": 0}}, "r²SCAN against r²SCAN+rVV10": {"on_each_member's_sign": {"agree": 3, "disagree": 0}, "on_each_pair's_order": {"agree": 3, "disagree": 0}, "mean_difference": 0.107, "mean_absolute_difference_as_percent_of_the_mean_size": 5.0, "mean_absolute_difference_in_changes_between_members_as_percent_of_their_mean_size": 2.8}, "PBEsol against r²SCAN+rVV10": {"on_each_member's_sign": {"agree": 3, "disagree": 0}, "on_each_pair's_order": {"agree": 3, "disagree": 0}, "mean_difference": 0.265, "mean_absolute_difference_as_percent_of_the_mean_size": 12.4, "mean_absolute_difference_in_changes_between_members_as_percent_of_their_mean_size": 10.2}, "LDA against r²SCAN+rVV10": {"on_each_member's_sign": {"agree": 3, "disagree": 0}, "on_each_pair's_order": {"agree": 3, "disagree": 0}, "mean_difference": -0.0503, "mean_absolute_difference_as_percent_of_the_mean_size": 2.4, "mean_absolute_difference_in_changes_between_members_as_percent_of_their_mean_size": 10.2}, "one-shot HSE06 against r²SCAN+rVV10": {"on_each_member's_sign": {"agree": 3, "disagree": 0}, "on_each_pair's_order": {"agree": 3, "disagree": 0}, "mean_difference": 0.299, "mean_absolute_difference_as_percent_of_the_mean_size": 14.0, "mean_absolute_difference_in_changes_between_members_as_percent_of_their_mean_size": 26.9}}}, {"quantity": "the mean surface stress, in N/m", "methods_and_checks": ["Single points, in VASP unless another code is named, on r²SCAN+rVV10 structures that the learned potential PET-MAD searched, at 0 K with static nuclei. One-shot HSE06 is HSE06's energy and levels on r²SCAN+rVV10's orbitals, without self-consistency. It hasn't been checked against measurements. A search with twice the effort, from another seed, found a lower form, by over 0.02 J/m², in 3 of 34 films with an ending or moved ions that keep their phase. The largest gain was 0.09 J/m², or 8% of their mean surface energy. The records give the forms so found, but a film with no such start may have missed as much."], "members": [{"member": "HfO2", "r²SCAN+rVV10": 0.29}, {"member": "ZrO2", "r²SCAN+rVV10": 0.34}, {"member": "Hf0.5Zr0.5O2", "r²SCAN+rVV10": 0.32}]}]}